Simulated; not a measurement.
{"fragment": "Al(CH3)2Cl", "formula": "AlC2H6Cl", "covered_by": "Ta*, 25 in the cell, or 17.9 a nm²", "face": "Al₃Ta(110)", "about": "Part of a network of reactions for the thermal atomic layer deposition of Al3Ta on itself. The slab was cut from the crystal at rev-vdW-DF2's lattice (a = 3.846, c = 8.550 Å), and is 8.1 Å thick, with its lowest 57% of atoms held and Al outermost. In rev-vdW-DF2 it had the lowest surface energy of 23 endings of 9 low-index faces that aren't polar, each in its smallest cell, at chemical potentials midway between those of the film's equilibria with its two neighbouring solids. In rev-vdW-DF2's tests of this slab with Cl, CO and an adatom, a finer k-mesh than the energies' moved an energy of adsorption by up to 0.01 eV (0.7%), a wider cell (where the site was the same) by 0.01 eV (0.6%), and more held layers by 0.04 eV (2.3%), where the percentages are of those energies' mean size.", "method": "Plane-wave PAW DFT in our DFT code. rev-vdW-DF2 made the structures and vibrations, from starts that learned potentials proposed, and r²SCAN+rVV10, optB88-vdW and RPBE are single points on those structures. optB88-vdW is close kin to rev-vdW-DF2, so their agreement shows little. RPBE has no dispersion, so it binds large fragments too weakly, to the slab and to each other. A star marks what is adsorbed. Energies are electronic, with no zero-point energy unless they say so. PET-MAD ran with D3 dispersion. The slab is Al66Ta18, with its lowest 48 atoms held, in a cell of 1.40 nm² by 27.5 Å, with a dipole correction. Its k-mesh is 2×2 shifted for structures and 3×3 for energies, which are extrapolated from a Gaussian smearing of 0.2 eV. Each energy had a search for lower electronic states. rev-vdW-DF2's also tested for a magnet, and the other methods have spin only where it found one. In a bond or a structure the slab's atoms are marked (s) and the layer's (l), and z is from the slab's highest atom under the layer alone. Atoms count as bonded within 1.22 times the sum of their covalent radii plus 0.1 Å, and hollows of different stacking aren't told apart. Wavenumbers are with the slab held still, so by the reduced mass the stretch of a bond to one of its atoms is too low, by up to about half where that atom is much the lighter. The layer is held still too, so the stretch of a heavy atom's bond to one of its light atoms can be several times too low. The layer serves as the surface. Its atoms stay near their places in the lowest arrangement found in which all touch the slab, and none of the slab's moves by over about 1.8 Å. Each energy is taken against that layer alone. Whatever the equation names is added to the whole layer. Whether such a layer would form, or last at a process's temperature, isn't tested here.", "the_layer_alone_in_rev-vdW-DF2": {"copies_by_their_bonds": {"Ta to 1 Al": 11, "Ta to 4 Al and 1 Ta": 6, "Ta to 5 Al": 6, "Ta to 2 Al": 2}, "contacts_of_bonding_length_between_copies": {"Ta–Ta": 77}, "it_rebuilds_the_face": "It moves atoms of the slab by up to about 1.1 Å."}, "known_errors": ["Against 9 binding energies of H, O and small molecules on Ru, Rh and Ir, derived from measurements, the mean absolute error was 0.33 eV (29% of the mean size) in rev-vdW-DF2, 0.49 (43%) in r²SCAN+rVV10, 0.33 (29%) in optB88-vdW and 0.29 (25%) in RPBE. In rev-vdW-DF2, all of them were too strong. RPBE's error is mostly that of NH₃ and two alkanes, which it binds too weakly or not at all. In rev-vdW-DF2, 7 differences between them of over 0.2 eV (0.61 on average) were 25% off, and 100% had the right sign. So rev-vdW-DF2 missed our pass mark (0.2 eV and 25%, with differences under 50% off and 85% right in sign). Trends between faces are barely tested. No measured case had a halogen, a precursor or a large ligand, or was on Mo or a compound.", "In all 26 whole reactions that were checked against tabulated enthalpies (of metal halides, carbonyls and RuO₄), all four methods put the way from the gaseous precursor to the film too far uphill, by a mean 1.6 to 1.9 eV a molecule (47% to 57% of the mean size). Their spread doesn't show this error, and how it's shared among the steps is unknown.", "That check is of clean faces. Among spectators only two values were checked, water's binding among O on Ru and CO's barrier to burning among O on Rh (with 0.44 of a layer, against the measured 0.5), and the mean absolute error was 0.18 eV (20% of the mean size) in rev-vdW-DF2, 0.33 (37%) in r²SCAN+rVV10, 0.18 (21%) in optB88-vdW and 0.27 (30%) in RPBE. These are too few for a pass.", "A lower arrangement may exist. A fragment that is no step's reactant has seldom had such a start.", "Of 161 random states and tops on covered faces, a search twice as long from another seed found one lower by over 0.1 eV for 29 (18%), by 1.12 eV at most, and only a higher one for 25. It found one for 1 of the 2 that had none.", "In 14 random cases with no spin in the narrower cells, VASP's r²SCAN+rVV10 gave the saddles' heights over their two ends within 0.008 eV of this program's on average (1.0% of their mean size), and 0.04 eV at worst."], "search": "The learned potential PET-MAD relaxed 112 starts, and then 64 changes to the lowest. The starts brought the free molecule down onto the layer, and as that could bond its centre to the surface, 48 more were docked. Another learned potential relaxed the lowest again, with more starts. DFT relaxed 6 of the proposed structures.", "reaction": "Al(CH3)2Cl(g) → Al(CH3)2Cl*", "its_energy_eV": {"covered": {"rev-vdW-DF2": -3.53, "r²SCAN+rVV10": -4.19, "optB88-vdW": -3.4, "RPBE": -2.3, "range": "1.89 eV, 56% of their mean size (0.79 eV without RPBE)", "signs": "agree"}, "clean": {"rev-vdW-DF2": -1.51, "r²SCAN+rVV10": -1.69, "optB88-vdW": -1.48, "RPBE": -0.62}}, "rise_from_the_clean_face_eV": {"rev-vdW-DF2": -2.02, "r²SCAN+rVV10": -2.5, "optB88-vdW": -1.92, "RPBE": -1.67, "range": "0.83 eV, 41% of their mean size (0.58 eV without RPBE)", "signs": "agree"}, "in_rev-vdW-DF2": {"bonded": "Al to 5 Ta; C to 1 Ta (×2); H to 1 Ta (×2); Cl to 2 Ta", "bonded_on_the_clean_face": "Al to 3 Al and 1 Ta; C to 1 Al; Cl to 1 Al", "bonds_to_the_slab_Å": {"Al1–Ta(l)": [2.66, 2.66, 2.83, 2.93, 3.24], "C2–Ta(l)": [2.5], "H4–Ta(l)": [2.22], "C6–Ta(l)": [2.6], "H7–Ta(l)": [2.22], "Cl10–Ta(l)": [2.52, 2.57]}, "own_bonds_Å": {"Al1–C2": 2.1, "Al1–C6": 2.05, "C6–H7": 1.14}, "bader_charge_e": -0.75, "bader_charges_e": {"Al1": 1.46, "C2": -0.72, "C6": -0.75, "Cl10": -0.71}, "work_function_eV": {"the_layer_alone": 4.11, "with_it": 3.84}, "wavenumbers_cm-1": "72 86 103 125 156 165 176 208 226 243 265 277 473 534 587 612 656 679 1214 1240 1316 1320 1408 1416 2527 2737 2872 2928 2955 2981", "structure_Å": "Al1 0.00 0.00 3.36; C2 1.45 -0.32 4.84; H3 1.73 0.68 5.22; H4 2.40 -0.91 4.86; H5 0.84 -0.82 5.62; C6 -1.46 1.20 4.17; H7 -1.72 2.25 3.83; H8 -1.20 1.39 5.22; H9 -2.41 0.62 4.16; Cl10 -1.78 -2.31 3.89; Ta(l) -0.59 2.16 1.92; Ta(l) -0.14 -2.56 1.94; Ta(l) 2.23 -1.27 2.67; Ta(l) 2.06 2.09 1.98; Ta(l) 0.74 -0.09 0.63; Ta(l) -3.31 -2.48 1.89"}, "doubts": ["Some of these results are doubtful; see the notes after them."], "notes_on_the_results": {"doubts": ["In rev-vdW-DF2 4 of 6 starts of Al(CH3)2Cl* didn't stay as they were. The lowest of those became Al(CH3)* + CH3* + Cl*, 0.62 eV below the given state, which may be short-lived.", "On PET-MAD 69 of 112 starts of Al(CH3)2Cl* broke up, so it may split as it lands. Its state is only the lowest that stayed whole."]}, "run_times": ["a search for a fragment's layers with the learned potential PET-MAD (114 atoms): 4,065 s on 16 vCPUs (AMD EPYC).", "anneals by molecular dynamics, and relaxations with a learned potential, and not DFT (109 atoms): 120 s on one shared H100.", "relaxations with a learned potential, and not DFT, 2 runs (109 to 119 atoms): 1 to 16 s each on one shared H100.", "rev-vdW-DF2 relaxation of a slab in our DFT code, 8 runs (109 to 119 atoms): 249 to 979 s each on 16 vCPUs (AMD EPYC, Intel Xeon).", "rev-vdW-DF2 single point on a slab in our DFT code, with a search for lower electronic states, 4 runs (109 to 119 atoms): 120 to 811 s each on 16 vCPUs (AMD EPYC, Intel Xeon).", "a search for a fragment's poses with the learned potential PET-MAD (119 atoms): 1,371 s on 16 vCPUs (AMD EPYC).", "r²SCAN+rVV10 single point on a slab in our DFT code, with a search for lower electronic states, 2 runs (109 to 119 atoms): 425 to 487 s each on 16 vCPUs (AMD EPYC, Intel Xeon).", "optB88-vdW single point on a slab in our DFT code, with a search for lower electronic states, 2 runs (109 to 119 atoms): 103 to 207 s each on 16 vCPUs (AMD EPYC, Intel Xeon).", "RPBE single point on a slab in our DFT code, with a search for lower electronic states, 2 runs (109 to 119 atoms): 131 to 157 s each on 16 vCPUs (Intel Xeon).", "rev-vdW-DF2 force constants of an adsorbate by finite differences in our DFT code, 2 runs (119 atoms): 986 to 2,240 s each on 16 vCPUs (AMD EPYC, Intel Xeon)."]}